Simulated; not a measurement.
{"formula": "CaScMg6", "space_group": "P-6m2", "property": "surface energy and work function", "of": {"face": "(1 0 -1 0)", "terminations": ["2 Mg, with CaMg at 1.00 Å beneath it as cut", "2 Mg, with Mg at 0.87 Å beneath it as cut"]}, "method": {"name": "r²SCAN on a slab", "program": "dft", "known_error": "In our r²SCAN tests, work functions were 0.2 eV too low on average and up to 0.7 (37 faces of 16 crystals), and five elements' mean surface energies within 21% of measurement; compounds' are untested."}, "notes": ["The surface stress is rough: in our test on one face of a metal, it went from 0.8 to 1.9 N/m with the mesh and the thickness.", "The cut breaks 23.3 Mg–Mg (3.17 to 3.33 Å), 5.8 Ca–Mg (3.32 Å) and 5.8 Sc–Mg (3.32 Å) bonds per nm², for the two new faces together.", "The slab's two sides differ, so its energy and stress are their means, and any pair of numbers is in the order of the terminations.", "The slab is bare and stoichiometric. A learned potential (PET-OMat) chose its cut and starting positions, from which r²SCAN relaxed it, with its middle held. A reconstruction may have been missed, and no other thickness was tried."], "structure": {"cell": {"a": 6.632, "c": 5.174}, "sites": [["Ca", "1a", 0, 0, 0], ["Sc", "1d", "1/3", "2/3", 0.5], ["Mg", "3j", 0.4995, 0.5005, 0], ["Mg", "3k", 0.8258, 0.1742, 0.5]], "relaxed_in": "r²SCAN", "starting_structure": "a calculated one, made by putting other elements into a structure from the Materials Project or the Crystallography Open Database and relaxing it with the learned potential PET-OMat", "slab": {"atoms": 24, "thickness_A": 17.2, "surface_cell": {"a": 5.17, "b": 6.63, "gamma": 90.0}}}, "values": {"mean_surface_energy_J_per_m2": 0.77, "work_function_eV": [3.63, 3.69], "mean_tensile_surface_stress_averaged_over_directions_N_per_m": 0.0, "outer_atoms_move_out_from_slab_middle_A": [{"Mg": -0.3}, {"Mg": -0.01}]}, "ground_state": {"method": "r²SCAN", "program": "dft", "energy_above_hull_meV_per_atom": 41, "magnetic_order": "none"}, "notes_on_the_results": {"notes": ["Another cut of this face gives 0.79 J/m², as the mean of its two sides."]}, "run_times": {"this_property": ["The learned potential PET-OMat, first guess at the structure, which DFT may not use (8 atoms): 7 s on 4 vCPUs (AMD EPYC).", "The learned potential PET-OMat, screening and relaxations of candidate slabs, 3 runs (at most 112 atoms): from 19 s (1 face) to 3.1 min (12 faces) on 16 vCPUs (AMD EPYC), summing to 4.3 min.", "r²SCAN relaxation in a fixed cell, 5 runs (24 atoms, cell with vacuum, 4 steps): from 22 s to 1.9 min (both of those: 42 k-points) on 16 vCPUs, summing to 3.8 min.", "r²SCAN single point, 5 runs (24 atoms, cell with vacuum): from 25 s to 81 s (both of those: 81 k-points) on 16 vCPUs (Intel Xeon), summing to 4.0 min.", "r²SCAN single point, 3 runs (8 atoms): from 35 s (1,053 k-points) to 2.4 min (1,377 k-points) on 4 vCPUs (Intel Xeon), summing to 4.9 min.", "Together these used 3.6 vCPU-hours.", "These runs were for 5 cuts of its faces together."]}}